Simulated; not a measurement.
{"formula": "TaPd12Sn3", "space_group": "P4/mmm", "property": "optical response and colour of a metal", "method": {"name": "r²SCAN", "program": "dft", "known_error": "In our tests on 21 metals, its reflectance near 633 nm missed the measured one by 4 percentage points in the median, but by 19 to 28 in copper, TiN and AuAl₂, and in an earlier test by 38 in VN."}, "notes": ["The spectrum is that of independent particles, without local fields or spin–orbit coupling. The free electrons' damping isn't calculated, but taken as 0.1 eV. The transitions between bands are smeared by 0.1 eV, and their lifetimes, which would smooth peaks and dips, are left out.", "A reflectance is a flat surface's at normal incidence, and the colour is that of its mirror reflection in daylight. They and ε are means over polarisations. The film is free-standing and has that mean ε, and the sunlight is AM1.5G. The sphere is far smaller than the wavelength, and a value for a range is a mean over photon energy.", "The lowest plasmon is taken as the first energy at which ε₁ rises through zero with an ε₂ under 2, or under 5 if that zero is sharp."], "structure": {"cell": {"a": 3.979, "c": 15.98}, "sites": [["Ta", "1a", 0, 0, 0], ["Pd", "1c", 0.5, 0.5, 0], ["Pd", "1d", 0.5, 0.5, 0.5], ["Pd", "2h", 0.5, 0.5, 0.2452], ["Pd", "4i", 0, 0.5, 0.1179], ["Pd", "4i", 0, 0.5, 0.3738], ["Sn", "1b", 0, 0, 0.5], ["Sn", "2g", 0, 0, 0.252]], "relaxed_in": "r²SCAN", "starting_structure": "a calculated one from the Alexandria database"}, "values": {"unscreened_plasma_energy_of_free_electrons_eV": 2.2, "least_unscreened_plasma_energy_over_polarisations_eV": 1.12, "polarisation_of_plasmon_and_onset": "across c", "lowest_plasmon_eV": null, "interband_onset_eV": null, "reflectance_percent": {"450 nm": 59, "550 nm": 65, "633 nm": 65, "650 nm": 65}, "permittivity_at_633_nm": {"ε1": -4.7, "ε2": 37}, "interband_ε2": {"0.5 eV": 43, "0.75 eV": 32, "1 eV": 39, "1.25 eV": 55, "1.5 eV": 46, "2 eV": 36, "3 eV": 15, "5 eV": 6.5}, "plasmonic_quality_−ε1/ε2_at_633_nm": 0.13, "colour_CIELAB": {"L*": 84, "a*": 0, "b*": 4, "C*": 4}, "sunlight_absorbed_by_an_opaque_piece_percent": 37, "daylight_through_a_10_nm_film_percent": 15, "width_of_hyperbolic_range_eV": 0.0, "absorption_of_a_small_sphere_in_water_um2_per_um3": {"400 to 700 nm": 12, "700 to 1350 nm": 2.6}, "mean_interband_ε2_from_800_to_2500_nm": 43}, "ground_state": {"method": "r²SCAN", "program": "dft", "energy_above_hull_meV_per_atom": 0, "magnetic_order": "none"}, "notes_on_the_results": {"notes": ["The free electrons' plasma energy is 2.20 eV (2.6 across c and 1.1 along c). The plasmon is given for light polarised across c, where the crystal conducts best. That polarisation's ε₁ first rises through zero at 0.30 eV, but with an ε₂ of 60 that is too damped to count as a plasmon. That polarisation has no plasmon up to 24 eV.", "Up to 8 eV, the mean ε₂ of the transitions between bands has a local peak of 57 at 1.3 eV. For light polarised across c, the ε₂ of the transitions between bands is already over 1 at 0.3 eV, the lowest energy that is looked at, so no onset is given.", "The absorption of a small sphere of it in water has no strong, clear peak between 0.5 and 5 eV, but rises to 72 μm² per μm³ by 5 eV. The sphere's plasmon needs ε₁ near −3.5 and a small ε₂.", "From 1.72 eV to 1.80 eV, ε₁ is negative for one polarisation and positive for another. But to count as hyperbolic it has to be larger in size than ε₂ in both, and no such range is 0.05 eV wide. Within that stretch it comes nearest at 1.77 eV, where ε is −1.4 + 40i across c and 1.9 + 44i along c."]}, "run_times": {"this_property": ["r²SCAN single point with independent-particle optics (16 atoms, 256 k-points, 128-point k-mesh for the optics, 281 bands, k·p interpolation between the k-points): 5.7 min on 4 vCPUs (Intel Xeon)."]}}